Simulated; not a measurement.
{"formula": "MgCO3", "space_group": "P321", "property": "infrared spectrum", "method": {"name": "r²SCAN, from the harmonic vibrations at Γ and the Born charges", "program": "dft", "known_error": "In our tests of r²SCAN on 200 measured infrared and Raman lines of 41 crystals, half of the frequencies were within 1.6% and nine in ten within 7%, soft ones worst, but no intensity was compared with a measurement."}, "notes": ["By symmetry, the optical modes are 6A1, seen in Raman spectra alone; 8A2, seen in infrared spectra alone; and 14E, seen in both Raman and infrared spectra.", "Only a few kinds of bond are examined in naming a mode's motion, so it may also stretch others.", "The lines are at their harmonic, transverse frequencies. Stability away from Γ wasn't calculated. Intensities are areas, averaged over directions and for a mole of the formula as it's written. A relative one has the largest as 100, and is null where symmetry forbids the line. Brackets give the direction of the field that is absorbed. Only the main shares of the kinetic energy are given.", "The remaining notes are on the crystal's structure and ground state.", "The gap in r²SCAN is typically 20 to 30% too narrow, by our tests."], "structure": {"cell": {"a": 4.62, "c": 7.644}, "sites": [["Mg", "1a", 0, 0, 0], ["Mg", "2d", "1/3", "2/3", 0.3366], ["C", "1b", 0, 0, 0.5], ["C", "2d", "1/3", "2/3", 0.8262], ["O", "3f", 0.7221, 0, 0.5], ["O", "6g", 0.0566, 0.3875, 0.8266]], "relaxed_in": "r²SCAN", "starting_structure": "a guess, made by putting other elements into another crystal's structure, and relaxing or resizing it with learned potentials"}, "values": {"infrared_active_lines": 22, "strongest_line_cm-1": 1427, "its_intensity_km_per_mol": 1840, "total_intensity_km_per_mol": 3611, "highest_polar_longitudinal_frequency_cm-1": 1603, "lines": [{"frequency_cm-1": 127, "symmetry": "E (⊥ c)", "relative_intensity": 0, "raman_active": true, "kinetic_energy": "O 74%, C 16%", "motion": "shifts CO₃ groups"}, {"frequency_cm-1": 177, "symmetry": "E (⊥ c)", "relative_intensity": 0, "raman_active": true, "kinetic_energy": "O 65%, Mg 20%", "motion": "shifts CO₃ groups"}, {"frequency_cm-1": 221, "symmetry": "E (⊥ c)", "relative_intensity": 4, "raman_active": true, "kinetic_energy": "O 89%", "motion": "turns CO₃ groups"}, {"frequency_cm-1": 228, "symmetry": "A2 (∥ c)", "relative_intensity": 5, "raman_active": false, "kinetic_energy": "O 66%, Mg 32%"}, {"frequency_cm-1": 266, "symmetry": "E (⊥ c)", "relative_intensity": 4, "raman_active": true, "kinetic_energy": "O 73%, Mg 26%", "motion": "turns CO₃ groups"}, {"frequency_cm-1": 275, "symmetry": "A2 (∥ c)", "relative_intensity": 0, "raman_active": false, "kinetic_energy": "O 63%, Mg 23%", "motion": "shifts CO₃ groups"}, {"frequency_cm-1": 281, "symmetry": "E (⊥ c)", "relative_intensity": 3, "raman_active": true, "kinetic_energy": "Mg 65%, O 33%"}, {"frequency_cm-1": 288, "symmetry": "A1", "relative_intensity": null, "raman_active": true, "kinetic_energy": "O 85%"}, {"frequency_cm-1": 298, "symmetry": "A1", "relative_intensity": null, "raman_active": true, "kinetic_energy": "O 60%, Mg 35%"}, {"frequency_cm-1": 314, "symmetry": "A2 (∥ c)", "relative_intensity": 0, "raman_active": false, "kinetic_energy": "O 79%, Mg 21%", "motion": "turns CO₃ groups"}, {"frequency_cm-1": 331, "symmetry": "E (⊥ c)", "relative_intensity": 5, "raman_active": true, "kinetic_energy": "Mg 72%, O 26%", "motion": "stretches Mg–O"}, {"frequency_cm-1": 357, "symmetry": "A2 (∥ c)", "relative_intensity": 7, "raman_active": false, "kinetic_energy": "O 55%, Mg 39%", "motion": "stretches Mg–O"}, {"frequency_cm-1": 360, "symmetry": "E (⊥ c)", "relative_intensity": 7, "raman_active": true, "kinetic_energy": "O 65%, Mg 33%", "motion": "turns CO₃ groups"}, {"frequency_cm-1": 373, "symmetry": "E (⊥ c)", "relative_intensity": 15, "raman_active": true, "kinetic_energy": "O 63%, Mg 34%", "motion": "stretches Mg–O"}, {"frequency_cm-1": 421, "symmetry": "A2 (∥ c)", "relative_intensity": 0, "raman_active": false, "kinetic_energy": "Mg 55%, O 34%", "motion": "stretches Mg–O"}, {"frequency_cm-1": 425, "symmetry": "A1", "relative_intensity": null, "raman_active": true, "kinetic_energy": "Mg 59%, O 29%", "motion": "stretches Mg–O"}, {"frequency_cm-1": 733, "symmetry": "E (⊥ c)", "relative_intensity": 0, "raman_active": true, "kinetic_energy": "O 92%", "motion": "bends CO₃ groups"}, {"frequency_cm-1": 740, "symmetry": "E (⊥ c)", "relative_intensity": 0, "raman_active": true, "kinetic_energy": "O 92%", "motion": "bends CO₃ groups"}, {"frequency_cm-1": 743, "symmetry": "E (⊥ c)", "relative_intensity": 1, "raman_active": true, "kinetic_energy": "O 92%", "motion": "bends CO₃ groups"}, {"frequency_cm-1": 864, "symmetry": "A2 (∥ c)", "relative_intensity": 5, "raman_active": false, "kinetic_energy": "C 78%, O 21%", "motion": "bends CO₃ groups"}, {"frequency_cm-1": 879, "symmetry": "A2 (∥ c)", "relative_intensity": 0, "raman_active": false, "kinetic_energy": "C 74%, O 25%", "motion": "bends CO₃ groups"}, {"frequency_cm-1": 881, "symmetry": "A1", "relative_intensity": null, "raman_active": true, "kinetic_energy": "C 74%, O 26%", "motion": "bends CO₃ groups"}, {"frequency_cm-1": 1103, "symmetry": "A2 (∥ c)", "relative_intensity": 0, "raman_active": false, "kinetic_energy": "O 100%", "motion": "stretches C–O symmetrically"}, {"frequency_cm-1": 1104, "symmetry": "A1", "relative_intensity": null, "raman_active": true, "kinetic_energy": "O 100%", "motion": "stretches C–O symmetrically"}, {"frequency_cm-1": 1107, "symmetry": "A1", "relative_intensity": null, "raman_active": true, "kinetic_energy": "O 100%", "motion": "stretches C–O symmetrically"}, {"frequency_cm-1": 1427, "symmetry": "E (⊥ c)", "relative_intensity": 100, "raman_active": true, "kinetic_energy": "C 74%, O 26%", "motion": "stretches C–O antisymmetrically"}, {"frequency_cm-1": 1452, "symmetry": "E (⊥ c)", "relative_intensity": 29, "raman_active": true, "kinetic_energy": "C 74%, O 26%", "motion": "stretches C–O antisymmetrically"}, {"frequency_cm-1": 1466, "symmetry": "E (⊥ c)", "relative_intensity": 9, "raman_active": true, "kinetic_energy": "C 74%, O 26%", "motion": "stretches C–O antisymmetrically"}]}, "ground_state": {"method": "r²SCAN", "program": "dft", "energy_above_hull_meV_per_atom": 28, "magnetic_order": "none"}, "notes_on_the_results": {"notes": ["The Born charges, as means over directions and each element's atoms, are 2.23 for Mg, 2.22 for C and −1.48 for O. A line's dipole needn't follow from the mean Born charges, since their principal values run from 0.46 to 3.09 for C and from −2.41 to −0.83 for O.", "The remaining notes are on the crystal's structure and ground state.", "The crystal lies 28 meV per atom above another structure of this formula, a measured one (COD 9000971) in space group R-3c."]}, "run_times": {"this_property": ["r²SCAN DFPT Γ-point phonons, permittivity and Born charges with their ground state (15 atoms, 75 k-points, further k-points of its own for the field's response): 19 s on 16 vCPUs (Intel Xeon)."]}}